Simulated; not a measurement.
{"material": "amorphous Si₀.₇Ca₀.₃O₁.₇ on 4H-SiC", "family": "amorphous insulators on GaN and silicon carbide", "design": {"channel": "4H-SiC", "host": "Si", "guest": "Ca", "share": 0.3, "nitrogen": 0}, "what": "one periodic stack of amorphous Si₀.₇Ca₀.₃O₁.₇ and 4H-SiC(0001), with two interfaces", "formula": "Ca12C120H24O80Si148", "method": "Quenched from the melt with the learned potential PET-MAD, and partly relaxed in r²SCAN with the channel's inner planes held. The barriers use this stack's line-up, HSE06 edges for the channel, and dielectric-dependent PBE0 edges for the vibrating glass. The channel is two mirrored halves, whose backs are capped with hydrogen and face each other across a gap.", "check_against_measurements": {"summary": "Barriers for holes were compared with 18 photoemission values from three groups, mostly of simple oxides on GaN. A change of insulator within one group's values was 0.63 eV off, against 1.03 eV for predicting no change, but among the metal oxides alone it was hardly better than predicting no change. Barriers for electrons failed the same check (1.6 eV off, no better than no change), and oxynitrides, the interface's own dipole and the other properties are unchecked.", "properties": {"barrier for holes": {"bar": "missed, with an error in a change of 0.63 eV, where 0.5 was allowed and predicting no change gives 1.03", "least_change_taken_as_resolved": "0.65 eV"}}, "failed": {"barrier for electrons": "an error in a change of 1.63 eV, against a bar of 0.50 and 1.60 for predicting no change"}}, "known_limit": "Against 12 measured cases on GaN and SiC, ten of this method's conduction edges were within about 0.8 eV, as often high as low. MgO's was about 3 eV too low, and that of an oxide of Al and Ti 1.5 eV too high. So a change in the barrier for electrons between insulators was no better than predicting none.", "caveats": ["By our own rule, a cell is partly crystallised if its cations' strongest Bragg peak is over half a perfect crystal's. Glassy ones have 0.15 to 0.4 of it, and some lie between.", "The hybrid's gaps of these glasses can miss those of real films by about 2 eV either way. Silica's is 9.9 eV against a measured 8.9 (Afanas'ev and Stesmans, 2000), and MgO's barriers on GaN are 2.3 eV for holes and 0.1 for electrons, against a measured 1.2 and 2.8 (Supardan and colleagues, 2019)."], "against_photoemission": "This very pair wasn't compared. In the check's SiO₂ on 4H-SiC, the insulator's conduction edge over the channel's valence edge is 0.13 eV above one group's measured value, and the barrier for holes is 0.88 eV above one group's measured value. This design may miss by another amount.", "quench_ps": 13.8, "partly_crystallised": false, "strongest_bragg_peak_of_the_cations": 0.211, "barriers_ev": {"electrons": 2.821, "holes": 2.265}, "r2scan_gap_at_one_k_point_ev": 1.553, "largest_force_left_ev_angstrom": 0.05, "structure_from_learned_potential": {"lattice_angstrom": [[9.228, 5.328, 0.0], [-9.228, 5.328, 0.0], [0.0, 0.0, 47.314]], "sites_fractional": [["Si", 0.9997, 0.5023, 0.5817], ["Si", 0.166, 0.8345, 0.577], ["Si", 0.9991, 0.0015, 0.5784], ["Si", 0.1675, 0.3386, 0.5794], ["Si", 0.3324, 0.6709, 0.5767], ["Si", 0.3322, 0.1667, 0.5842], ["Si", 0.4973, 0.5035, 0.5785], ["Si", 0.6667, 0.8374, 0.58], ["Si", 0.4985, 0.0007, 0.5775], ["Si", 0.6652, 0.333, 0.5796], ["Si", 0.8328, 0.669, 0.5786], ["Si", 0.8306, 0.1683, 0.5794], ["C", 0.1642, 0.6675, 0.5654], ["C", 0.3325, 0.0033, 0.5664], ["C", 0.1683, 0.1702, 0.5678], ["C", 0.3318, 0.5021, 0.5646], ["C", 0.5001, 0.836, 0.5651], ["C", 0.4975, 0.334, 0.5679], ["C", 0.666, 0.6683, 0.5662], ["C", 0.8339, 0.0038, 0.5662], ["C", 0.6658, 0.168, 0.565], ["C", 0.8318, 0.5007, 0.567], ["C", 0.9988, 0.8346, 0.5646], ["C", 0.9989, 0.3343, 0.567], ["Si", 0.1657, 0.6664, 0.5257], ["Si", 0.3332, 0.0013, 0.5262], ["Si", 0.1676, 0.1676, 0.5268], ["Si", 0.3329, 0.4999, 0.5253], ["Si", 0.5002, 0.8339, 0.5256], ["Si", 0.4991, 0.3329, 0.5269], ["Si", 0.6665, 0.6668, 0.5261], ["Si", 0.8335, 0.0009, 0.5261], ["Si", 0.6668, 0.167, 0.5256], ["Si", 0.833, 0.4999, 0.5265], ["Si", 0.9995, 0.8333, 0.5253], ["Si", 0.9997, 0.3333, 0.5265], ["C", 0.1667, 0.5, 0.5128], ["C", 0.3333, 0.8333, 0.5128], ["C", 0.1667, 1.0, 0.5128], ["C", 0.3333, 0.3333, 0.5128], ["C", 0.5, 0.6667, 0.5128], ["C", 0.5, 0.1667, 0.5128], ["C", 0.6667, 0.5, 0.5128], ["C", 0.8333, 0.8333, 0.5128], ["C", 0.6667, 1.0, 0.5128], ["C", 0.8333, 0.3333, 0.5128], ["C", 0.0, 0.6667, 0.5128], ["C", 0.0, 0.1667, 0.5128], ["Si", 0.1667, 0.5, 0.4728], ["Si", 0.3333, 0.8333, 0.4728], ["Si", 0.1667, 1.0, 0.4728], ["Si", 0.3333, 0.3333, 0.4728], ["Si", 0.5, 0.6667, 0.4728], ["Si", 0.5, 0.1667, 0.4728], ["Si", 0.6667, 0.5, 0.4728], ["Si", 0.8333, 0.8333, 0.4728], ["Si", 0.6667, 1.0, 0.4728], ["Si", 0.8333, 0.3333, 0.4728], ["Si", 0.0, 0.6667, 0.4728], ["Si", 0.0, 0.1667, 0.4728], ["C", 0.1667, 0.6667, 0.4594], ["C", 0.3333, 0.0, 0.4594], ["C", 0.1667, 0.1667, 0.4594], ["C", 0.3333, 0.5, 0.4594], ["C", 0.5, 0.8333, 0.4594], ["C", 0.5, 0.3333, 0.4594], ["C", 0.6667, 0.6667, 0.4594], ["C", 0.8333, 0.0, 0.4594], ["C", 0.6667, 0.1667, 0.4594], ["C", 0.8333, 0.5, 0.4594], ["C", 0.0, 0.8333, 0.4594], ["C", 0.0, 0.3333, 0.4594], ["Si", 0.1667, 0.6667, 0.4195], ["Si", 0.3333, 0.0, 0.4195], ["Si", 0.1667, 0.1667, 0.4195], ["Si", 0.3333, 0.5, 0.4195], ["Si", 0.5, 0.8333, 0.4195], ["Si", 0.5, 0.3333, 0.4195], ["Si", 0.6667, 0.6667, 0.4195], ["Si", 0.8333, 0.0, 0.4195], ["Si", 0.6667, 0.1667, 0.4195], ["Si", 0.8333, 0.5, 0.4195], ["Si", 0.0, 0.8333, 0.4195], ["Si", 0.0, 0.3333, 0.4195], ["C", 1.0, 0.5, 0.4064], ["C", 0.1667, 0.8333, 0.4064], ["C", 0.0, 0.0, 0.4064], ["C", 0.1667, 0.3333, 0.4064], ["C", 0.3333, 0.6667, 0.4064], ["C", 0.3333, 0.1667, 0.4064], ["C", 0.5, 0.5, 0.4064], ["C", 0.6667, 0.8333, 0.4064], ["C", 0.5, 1.0, 0.4064], ["C", 0.6667, 0.3333, 0.4064], ["C", 0.8333, 0.6667, 0.4064], ["C", 0.8333, 0.1667, 0.4064], ["Si", 1.0, 0.5, 0.3663], ["Si", 0.1667, 0.8333, 0.3663], ["Si", 0.0, 0.0, 0.3663], ["Si", 0.1667, 0.3333, 0.3663], ["Si", 0.3333, 0.6667, 0.3663], ["Si", 0.3333, 0.1667, 0.3663], ["Si", 0.5, 0.5, 0.3663], ["Si", 0.6667, 0.8333, 0.3663], ["Si", 0.5, 1.0, 0.3663], ["Si", 0.6667, 0.3333, 0.3663], ["Si", 0.8333, 0.6667, 0.3663], ["Si", 0.8333, 0.1667, 0.3663], ["C", 0.1667, 0.6667, 0.353], ["C", 0.3333, 0.0, 0.353], ["C", 0.1667, 0.1667, 0.353], ["C", 0.3333, 0.5, 0.353], ["C", 0.5, 0.8333, 0.353], ["C", 0.5, 0.3333, 0.353], ["C", 0.6667, 0.6667, 0.353], ["C", 0.8333, 0.0, 0.353], ["C", 0.6667, 0.1667, 0.353], ["C", 0.8333, 0.5, 0.353], ["C", 0.0, 0.8333, 0.353], ["C", 0.0, 0.3333, 0.353], ["H", 0.1667, 0.6667, 0.3304], ["H", 0.3333, 0.0, 0.3304], ["H", 0.1667, 0.1667, 0.3304], ["H", 0.3333, 0.5, 0.3304], ["H", 0.5, 0.8333, 0.3304], ["H", 0.5, 0.3333, 0.3304], ["H", 0.6667, 0.6667, 0.3304], ["H", 0.8333, 0.0, 0.3304], ["H", 0.6667, 0.1667, 0.3304], ["H", 0.8333, 0.5, 0.3304], ["H", 0.0, 0.8333, 0.3304], ["H", 0.0, 0.3333, 0.3304], ["Si", 0.9989, 0.5048, 0.9995], ["Si", 0.1669, 0.836, 0.9997], ["Si", 0.9991, 0.0017, 0.9982], ["Si", 0.1716, 0.3385, 0.0003], ["Si", 0.3315, 0.6631, 0.9992], ["Si", 0.337, 0.1667, 0.9994], ["Si", 0.4983, 0.5001, 0.0008], ["Si", 0.6675, 0.8348, 0.0068], ["Si", 0.4969, 0.0046, 0.9989], ["Si", 0.6708, 0.3436, 0.0005], ["Si", 0.84, 0.6669, 0.0003], ["Si", 0.835, 0.1701, 0.9995], ["C", 0.1687, 0.6682, 0.0127], ["C", 0.3341, 0.0017, 0.0141], ["C", 0.1673, 0.1671, 0.0117], ["C", 0.3353, 0.5027, 0.0149], ["C", 0.4992, 0.8354, 0.0115], ["C", 0.5002, 0.3353, 0.0134], ["C", 0.6689, 0.6675, 0.0125], ["C", 0.8344, 0.0025, 0.0133], ["C", 0.6672, 0.17, 0.0119], ["C", 0.8359, 0.5031, 0.0153], ["C", 0.9996, 0.8378, 0.0131], ["C", 0.0018, 0.3363, 0.0124], ["Si", 0.1667, 0.6664, 0.0528], ["Si", 0.3335, 0.0006, 0.0533], ["Si", 0.1669, 0.1662, 0.0526], ["Si", 0.3329, 0.5, 0.0538], ["Si", 0.4988, 0.8337, 0.0534], ["Si", 0.4995, 0.3332, 0.0532], ["Si", 0.6672, 0.6662, 0.0537], ["Si", 0.8343, 0.0007, 0.0539], ["Si", 0.6667, 0.1678, 0.0526], ["Si", 0.8343, 0.5006, 0.0539], ["Si", 0.0003, 0.8345, 0.0529], ["Si", 0.0003, 0.3345, 0.0528], ["C", 0.1667, 0.5, 0.0664], ["C", 0.3333, 0.8333, 0.0664], ["C", 0.1667, 1.0, 0.0664], ["C", 0.3333, 0.3333, 0.0664], ["C", 0.5, 0.6667, 0.0664], ["C", 0.5, 0.1667, 0.0664], ["C", 0.6667, 0.5, 0.0664], ["C", 0.8333, 0.8333, 0.0664], ["C", 0.6667, 1.0, 0.0664], ["C", 0.8333, 0.3333, 0.0664], ["C", 0.0, 0.6667, 0.0664], ["C", 0.0, 0.1667, 0.0664], ["Si", 0.1667, 0.5, 0.1064], ["Si", 0.3333, 0.8333, 0.1064], ["Si", 0.1667, 1.0, 0.1064], ["Si", 0.3333, 0.3333, 0.1064], ["Si", 0.5, 0.6667, 0.1064], ["Si", 0.5, 0.1667, 0.1064], ["Si", 0.6667, 0.5, 0.1064], ["Si", 0.8333, 0.8333, 0.1064], ["Si", 0.6667, 1.0, 0.1064], ["Si", 0.8333, 0.3333, 0.1064], ["Si", 0.0, 0.6667, 0.1064], ["Si", 0.0, 0.1667, 0.1064], ["C", 0.1667, 0.6667, 0.1198], ["C", 0.3333, 0.0, 0.1198], ["C", 0.1667, 0.1667, 0.1198], ["C", 0.3333, 0.5, 0.1198], ["C", 0.5, 0.8333, 0.1198], ["C", 0.5, 0.3333, 0.1198], ["C", 0.6667, 0.6667, 0.1198], ["C", 0.8333, 0.0, 0.1198], ["C", 0.6667, 0.1667, 0.1198], ["C", 0.8333, 0.5, 0.1198], ["C", 0.0, 0.8333, 0.1198], ["C", 0.0, 0.3333, 0.1198], ["Si", 0.1667, 0.6667, 0.1597], ["Si", 0.3333, 0.0, 0.1597], ["Si", 0.1667, 0.1667, 0.1597], ["Si", 0.3333, 0.5, 0.1597], ["Si", 0.5, 0.8333, 0.1597], ["Si", 0.5, 0.3333, 0.1597], ["Si", 0.6667, 0.6667, 0.1597], ["Si", 0.8333, 0.0, 0.1597], ["Si", 0.6667, 0.1667, 0.1597], ["Si", 0.8333, 0.5, 0.1597], ["Si", 0.0, 0.8333, 0.1597], ["Si", 0.0, 0.3333, 0.1597], ["C", 1.0, 0.5, 0.1728], ["C", 0.1667, 0.8333, 0.1728], ["C", 0.0, 0.0, 0.1728], ["C", 0.1667, 0.3333, 0.1728], ["C", 0.3333, 0.6667, 0.1728], ["C", 0.3333, 0.1667, 0.1728], ["C", 0.5, 0.5, 0.1728], ["C", 0.6667, 0.8333, 0.1728], ["C", 0.5, 1.0, 0.1728], ["C", 0.6667, 0.3333, 0.1728], ["C", 0.8333, 0.6667, 0.1728], ["C", 0.8333, 0.1667, 0.1728], ["Si", 1.0, 0.5, 0.2129], ["Si", 0.1667, 0.8333, 0.2129], ["Si", 0.0, 0.0, 0.2129], ["Si", 0.1667, 0.3333, 0.2129], ["Si", 0.3333, 0.6667, 0.2129], ["Si", 0.3333, 0.1667, 0.2129], ["Si", 0.5, 0.5, 0.2129], ["Si", 0.6667, 0.8333, 0.2129], ["Si", 0.5, 1.0, 0.2129], ["Si", 0.6667, 0.3333, 0.2129], ["Si", 0.8333, 0.6667, 0.2129], ["Si", 0.8333, 0.1667, 0.2129], ["C", 0.1667, 0.6667, 0.2262], ["C", 0.3333, 0.0, 0.2262], ["C", 0.1667, 0.1667, 0.2262], ["C", 0.3333, 0.5, 0.2262], ["C", 0.5, 0.8333, 0.2262], ["C", 0.5, 0.3333, 0.2262], ["C", 0.6667, 0.6667, 0.2262], ["C", 0.8333, 0.0, 0.2262], ["C", 0.6667, 0.1667, 0.2262], ["C", 0.8333, 0.5, 0.2262], ["C", 0.0, 0.8333, 0.2262], ["C", 0.0, 0.3333, 0.2262], ["H", 0.1667, 0.6667, 0.2488], ["H", 0.3333, 0.0, 0.2488], ["H", 0.1667, 0.1667, 0.2488], ["H", 0.3333, 0.5, 0.2488], ["H", 0.5, 0.8333, 0.2488], ["H", 0.5, 0.3333, 0.2488], ["H", 0.6667, 0.6667, 0.2488], ["H", 0.8333, 0.0, 0.2488], ["H", 0.6667, 0.1667, 0.2488], ["H", 0.8333, 0.5, 0.2488], ["H", 0.0, 0.8333, 0.2488], ["H", 0.0, 0.3333, 0.2488], ["O", 0.1511, 0.8366, 0.6121], ["O", 0.4753, 0.5143, 0.6133], ["O", 0.352, 0.3516, 0.8723], ["O", 0.8101, 0.3431, 0.7367], ["O", 0.8426, 0.1553, 0.9657], ["O", 0.1085, 0.183, 0.7793], ["Ca", 0.9988, 0.3787, 0.6526], ["O", 0.7312, 0.1502, 0.8906], ["O", 0.0388, 0.5351, 0.8669], ["O", 0.9788, 0.0067, 0.9631], ["Ca", 0.3406, 0.9869, 0.8238], ["O", 0.8313, 0.5884, 0.9195], ["Si", 0.107, 0.062, 0.8019], ["O", 0.2653, 0.9288, 0.7353], ["O", 0.6269, 0.677, 0.8241], ["Si", 0.653, 0.1575, 0.6258], ["Ca", 0.3225, 0.957, 0.6533], ["O", 0.5091, 0.0148, 0.6126], ["Ca", 0.0269, 0.3124, 0.8797], ["Si", 0.0258, 0.6762, 0.8616], ["Si", 0.7403, 0.5403, 0.8896], ["O", 0.5727, 0.4646, 0.6732], ["O", 0.605, 0.5698, 0.8915], ["O", 0.5967, 0.881, 0.6768], ["O", 0.4304, 0.3941, 0.8189], ["O", 0.0039, 0.5029, 0.615], ["O", 0.1905, 0.3707, 0.6147], ["O", 0.228, 0.4236, 0.7506], ["O", 0.8509, 0.1592, 0.682], ["Si", 0.5115, 0.5559, 0.8046], ["O", 0.207, 0.146, 0.83], ["O", 0.9788, 0.5097, 0.9656], ["O", 0.6597, 0.3053, 0.6143], ["O", 0.897, 0.0558, 0.8708], ["O", 0.1996, 0.36, 0.9662], ["O", 0.402, 0.8206, 0.8396], ["Si", 0.3419, 0.4986, 0.9523], ["Ca", 0.0572, 0.7405, 0.7809], ["Si", 0.29, 0.9242, 0.8905], ["O", 0.0445, 0.632, 0.7328], ["O", 0.1628, 0.8423, 0.9667], ["O", 0.7831, 0.7233, 0.6812], ["Ca", 0.3969, 0.6921, 0.6974], ["O", 0.4797, 0.0045, 0.9646], ["Si", 0.1638, 0.25, 0.748], ["O", 0.5684, 0.5615, 0.7719], ["O", 0.2425, 0.7767, 0.6897], ["O", 0.9397, 0.4716, 0.6869], ["Si", 0.6575, 0.1854, 0.7418], ["Si", 0.6681, 0.5672, 0.6977], ["O", 0.3389, 0.642, 0.9648], ["Ca", 0.83, 0.0376, 0.7718], ["Si", 0.9486, 0.8505, 0.6846], ["Si", 0.8317, 0.4895, 0.9483], ["O", 0.956, 0.0007, 0.6862], ["O", 0.3411, 0.1052, 0.6899], ["Ca", 0.8135, 0.8421, 0.8451], ["Ca", 0.0215, 0.833, 0.9334], ["O", 0.4291, 0.6893, 0.7482], ["O", 0.169, 0.368, 0.8396], ["Si", 0.4535, 0.7943, 0.8694], ["Si", 0.4315, 0.5067, 0.8882], ["O", 0.3985, 0.62, 0.8714], ["Si", 0.0054, 0.8366, 0.6235], ["Si", 0.3473, 0.1037, 0.7242], ["Si", 0.4109, 0.0797, 0.9439], ["Si", 0.6905, 0.2604, 0.9061], ["Si", 0.1528, 0.7884, 0.7156], ["O", 0.1319, 0.2838, 0.6779], ["O", 0.8463, 0.6517, 0.9665], ["O", 0.6683, 0.8444, 0.6132], ["O", 0.632, 0.076, 0.7148], ["O", 0.5067, 0.1932, 0.7391], ["O", 0.6837, 0.3759, 0.967], ["O", 0.0382, 0.8488, 0.6568], ["O", 0.1135, 0.8035, 0.8865], ["O", 0.2668, 0.1945, 0.735], ["O", 0.6833, 0.3715, 0.8832], ["Ca", 0.2079, 0.591, 0.8292], ["O", 0.3785, 0.8362, 0.8951], ["O", 0.8565, 0.6506, 0.8661], ["O", 0.1822, 0.6245, 0.7799], ["O", 0.368, 0.5727, 0.7983], ["O", 0.6235, 0.131, 0.6592], ["O", 0.7834, 0.9728, 0.9236], ["O", 0.5637, 0.6082, 0.7166], ["O", 0.806, 0.1694, 0.6147], ["O", 0.9366, 0.9626, 0.8075], ["O", 0.3555, 0.043, 0.8672], ["O", 0.3549, 0.4904, 0.9189], ["Si", 0.586, 0.6818, 0.7483], ["O", 0.0827, 0.7398, 0.8302], ["Si", 0.7627, 0.0142, 0.8908], ["Si", 0.2923, 0.5765, 0.7686], ["O", 0.3313, 0.1593, 0.6184], ["O", 0.8541, 0.6941, 0.6138], ["O", 0.7704, 0.5414, 0.7187], ["O", 0.6271, 0.8722, 0.8761], ["O", 0.2786, 0.983, 0.9222], ["Si", 0.3323, 0.5242, 0.6252], ["Ca", 0.3467, 0.2923, 0.6627], ["Ca", 0.6232, 0.7051, 0.6478], ["O", 0.0006, 0.9795, 0.613], ["O", 0.1819, 0.9752, 0.7897], ["O", 0.3325, 0.6636, 0.6114], ["O", 0.0284, 0.8322, 0.7108], ["O", 0.0124, 0.1803, 0.7291], ["O", 0.4861, 0.5056, 0.9664], ["Si", 0.8924, 0.4897, 0.7172], ["O", 0.0319, 0.2163, 0.9217], ["O", 0.359, 0.5493, 0.6581], ["Si", 0.9193, 0.1009, 0.9422], ["O", 0.6764, 0.1192, 0.7702], ["Si", 0.9964, 0.1626, 0.6943], ["Si", 0.2867, 0.3168, 0.8395], ["Si", 0.674, 0.0507, 0.6837], ["O", 0.8227, 0.3582, 0.9269], ["O", 0.5387, 0.1815, 0.9227], ["O", 0.3553, 0.1645, 0.965], ["O", 0.7261, 0.8328, 0.7506]]}, "structure_after_r2scan": {"lattice_angstrom": [[9.228, 5.328, 0.0], [-9.228, 5.328, 0.0], [0.0, 0.0, 47.314]], "sites_fractional": [["Si", 0.0003, 0.5012, 0.5816], ["Si", 0.1671, 0.8335, 0.5768], ["Si", 0.9999, 0.0005, 0.5787], ["Si", 0.1683, 0.338, 0.5793], ["Si", 0.3331, 0.67, 0.5768], ["Si", 0.333, 0.1659, 0.5839], ["Si", 0.4984, 0.5023, 0.5782], ["Si", 0.667, 0.8361, 0.58], ["Si", 0.499, 0.9996, 0.5775], ["Si", 0.6656, 0.3317, 0.5796], ["Si", 0.8333, 0.6679, 0.5785], ["Si", 0.8315, 0.1673, 0.5791], ["C", 0.1653, 0.6667, 0.5654], ["C", 0.3332, 0.0022, 0.5663], ["C", 0.1683, 0.1693, 0.5679], ["C", 0.3327, 0.5015, 0.5646], ["C", 0.5004, 0.835, 0.5652], ["C", 0.4986, 0.3333, 0.5678], ["C", 0.6666, 0.6675, 0.5662], ["C", 0.8346, 0.0026, 0.5663], ["C", 0.6662, 0.1671, 0.565], ["C", 0.8322, 0.4998, 0.5671], ["C", 0.9996, 0.8339, 0.5646], ["C", 0.9997, 0.3336, 0.5669], ["Si", 0.1659, 0.6662, 0.5258], ["Si", 0.3334, 0.001, 0.5262], ["Si", 0.1674, 0.1674, 0.5269], ["Si", 0.3329, 0.4999, 0.5254], ["Si", 0.5002, 0.8337, 0.5257], ["Si", 0.4994, 0.3328, 0.5269], ["Si", 0.6667, 0.6666, 0.5262], ["Si", 0.8337, 0.0007, 0.5263], ["Si", 0.6668, 0.1668, 0.5256], ["Si", 0.833, 0.4997, 0.5266], ["Si", 0.9996, 0.8332, 0.5254], ["Si", 0.9999, 0.3331, 0.5266], ["C", 0.1667, 0.5, 0.5128], ["C", 0.3333, 0.8333, 0.5128], ["C", 0.1667, 1.0, 0.5128], ["C", 0.3333, 0.3333, 0.5128], ["C", 0.5, 0.6667, 0.5128], ["C", 0.5, 0.1667, 0.5128], ["C", 0.6667, 0.5, 0.5128], ["C", 0.8333, 0.8333, 0.5128], ["C", 0.6667, 1.0, 0.5128], ["C", 0.8333, 0.3333, 0.5128], ["C", 0.0, 0.6667, 0.5128], ["C", 0.0, 0.1667, 0.5128], ["Si", 0.1667, 0.5, 0.4728], ["Si", 0.3333, 0.8333, 0.4728], ["Si", 0.1667, 1.0, 0.4728], ["Si", 0.3333, 0.3333, 0.4728], ["Si", 0.5, 0.6667, 0.4728], ["Si", 0.5, 0.1667, 0.4728], ["Si", 0.6667, 0.5, 0.4728], ["Si", 0.8333, 0.8333, 0.4728], ["Si", 0.6667, 1.0, 0.4728], ["Si", 0.8333, 0.3333, 0.4728], ["Si", 0.0, 0.6667, 0.4728], ["Si", 0.0, 0.1667, 0.4728], ["C", 0.1667, 0.6667, 0.4594], ["C", 0.3333, 0.0, 0.4594], ["C", 0.1667, 0.1667, 0.4594], ["C", 0.3333, 0.5, 0.4594], ["C", 0.5, 0.8333, 0.4594], ["C", 0.5, 0.3333, 0.4594], ["C", 0.6667, 0.6667, 0.4594], ["C", 0.8333, 0.0, 0.4594], ["C", 0.6667, 0.1667, 0.4594], ["C", 0.8333, 0.5, 0.4594], ["C", 0.0, 0.8333, 0.4594], ["C", 0.0, 0.3333, 0.4594], ["Si", 0.1667, 0.6667, 0.4195], ["Si", 0.3333, 0.0, 0.4195], ["Si", 0.1667, 0.1667, 0.4195], ["Si", 0.3333, 0.5, 0.4195], ["Si", 0.5, 0.8333, 0.4195], ["Si", 0.5, 0.3333, 0.4195], ["Si", 0.6667, 0.6667, 0.4195], ["Si", 0.8333, 0.0, 0.4195], ["Si", 0.6667, 0.1667, 0.4195], ["Si", 0.8333, 0.5, 0.4195], ["Si", 0.0, 0.8333, 0.4195], ["Si", 0.0, 0.3333, 0.4195], ["C", 1.0, 0.5, 0.4064], ["C", 0.1667, 0.8333, 0.4064], ["C", 0.0, 0.0, 0.4064], ["C", 0.1667, 0.3333, 0.4064], ["C", 0.3333, 0.6667, 0.4064], ["C", 0.3333, 0.1667, 0.4064], ["C", 0.5, 0.5, 0.4064], ["C", 0.6667, 0.8333, 0.4064], ["C", 0.5, 1.0, 0.4064], ["C", 0.6667, 0.3333, 0.4064], ["C", 0.8333, 0.6667, 0.4064], ["C", 0.8333, 0.1667, 0.4064], ["Si", 1.0, 0.5, 0.3663], ["Si", 0.1667, 0.8333, 0.3663], ["Si", 0.0, 0.0, 0.3663], ["Si", 0.1667, 0.3333, 0.3663], ["Si", 0.3333, 0.6667, 0.3663], ["Si", 0.3333, 0.1667, 0.3663], ["Si", 0.5, 0.5, 0.3663], ["Si", 0.6667, 0.8333, 0.3663], ["Si", 0.5, 1.0, 0.3663], ["Si", 0.6667, 0.3333, 0.3663], ["Si", 0.8333, 0.6667, 0.3663], ["Si", 0.8333, 0.1667, 0.3663], ["C", 0.1667, 0.6667, 0.353], ["C", 0.3333, 0.0, 0.353], ["C", 0.1667, 0.1667, 0.353], ["C", 0.3333, 0.5, 0.353], ["C", 0.5, 0.8333, 0.353], ["C", 0.5, 0.3333, 0.353], ["C", 0.6667, 0.6667, 0.353], ["C", 0.8333, 0.0, 0.353], ["C", 0.6667, 0.1667, 0.353], ["C", 0.8333, 0.5, 0.353], ["C", 0.0, 0.8333, 0.353], ["C", 0.0, 0.3333, 0.353], ["H", 0.1667, 0.6667, 0.3304], ["H", 0.3333, 0.0, 0.3304], ["H", 0.1667, 0.1667, 0.3304], ["H", 0.3333, 0.5, 0.3304], ["H", 0.5, 0.8333, 0.3304], ["H", 0.5, 0.3333, 0.3304], ["H", 0.6667, 0.6667, 0.3304], ["H", 0.8333, 0.0, 0.3304], ["H", 0.6667, 0.1667, 0.3304], ["H", 0.8333, 0.5, 0.3304], ["H", 0.0, 0.8333, 0.3304], ["H", 0.0, 0.3333, 0.3304], ["Si", 0.997, 0.5004, 0.9994], ["Si", 0.1659, 0.8327, 0.9997], ["Si", 0.9978, 0.9974, 0.9987], ["Si", 0.17, 0.3349, 0.0002], ["Si", 0.3304, 0.6597, 0.9988], ["Si", 0.3352, 0.163, 0.9993], ["Si", 0.4973, 0.4969, 0.0006], ["Si", 0.6665, 0.8321, 0.0066], ["Si", 0.4955, 0.0008, 0.999], ["Si", 0.6686, 0.3391, 0.0005], ["Si", 0.8384, 0.6632, 1.0], ["Si", 0.8333, 0.1655, 0.9994], ["C", 0.1673, 0.6646, 0.0124], ["C", 0.3329, 0.9987, 0.0141], ["C", 0.1662, 0.1643, 0.0116], ["C", 0.3341, 0.4996, 0.0147], ["C", 0.4979, 0.8323, 0.0115], ["C", 0.4987, 0.332, 0.0133], ["C", 0.6679, 0.6648, 0.0124], ["C", 0.8334, 0.9994, 0.0137], ["C", 0.6662, 0.1666, 0.0118], ["C", 0.8343, 0.4994, 0.0151], ["C", 0.9984, 0.8339, 0.0132], ["C", 0.0004, 0.3329, 0.0122], ["Si", 0.1664, 0.6655, 0.0525], ["Si", 0.3333, 0.0002, 0.0532], ["Si", 0.1669, 0.1657, 0.0525], ["Si", 0.3326, 0.4995, 0.0536], ["Si", 0.4986, 0.8331, 0.0534], ["Si", 0.4991, 0.3325, 0.0531], ["Si", 0.6672, 0.6659, 0.0537], ["Si", 0.834, 0.0002, 0.0539], ["Si", 0.6665, 0.1672, 0.0525], ["Si", 0.8342, 0.5001, 0.0537], ["Si", 0.0, 0.8337, 0.0528], ["Si", 0.0, 0.3339, 0.0526], ["C", 0.1667, 0.5, 0.0664], ["C", 0.3333, 0.8333, 0.0664], ["C", 0.1667, 1.0, 0.0664], ["C", 0.3333, 0.3333, 0.0664], ["C", 0.5, 0.6667, 0.0664], ["C", 0.5, 0.1667, 0.0664], ["C", 0.6667, 0.5, 0.0664], ["C", 0.8333, 0.8333, 0.0664], ["C", 0.6667, 1.0, 0.0664], ["C", 0.8333, 0.3333, 0.0664], ["C", 0.0, 0.6667, 0.0664], ["C", 0.0, 0.1667, 0.0664], ["Si", 0.1667, 0.5, 0.1064], ["Si", 0.3333, 0.8333, 0.1064], ["Si", 0.1667, 1.0, 0.1064], ["Si", 0.3333, 0.3333, 0.1064], ["Si", 0.5, 0.6667, 0.1064], ["Si", 0.5, 0.1667, 0.1064], ["Si", 0.6667, 0.5, 0.1064], ["Si", 0.8333, 0.8333, 0.1064], ["Si", 0.6667, 1.0, 0.1064], ["Si", 0.8333, 0.3333, 0.1064], ["Si", 0.0, 0.6667, 0.1064], ["Si", 0.0, 0.1667, 0.1064], ["C", 0.1667, 0.6667, 0.1198], ["C", 0.3333, 0.0, 0.1198], ["C", 0.1667, 0.1667, 0.1198], ["C", 0.3333, 0.5, 0.1198], ["C", 0.5, 0.8333, 0.1198], ["C", 0.5, 0.3333, 0.1198], ["C", 0.6667, 0.6667, 0.1198], ["C", 0.8333, 0.0, 0.1198], ["C", 0.6667, 0.1667, 0.1198], ["C", 0.8333, 0.5, 0.1198], ["C", 0.0, 0.8333, 0.1198], ["C", 0.0, 0.3333, 0.1198], ["Si", 0.1667, 0.6667, 0.1597], ["Si", 0.3333, 0.0, 0.1597], ["Si", 0.1667, 0.1667, 0.1597], ["Si", 0.3333, 0.5, 0.1597], ["Si", 0.5, 0.8333, 0.1597], ["Si", 0.5, 0.3333, 0.1597], ["Si", 0.6667, 0.6667, 0.1597], ["Si", 0.8333, 0.0, 0.1597], ["Si", 0.6667, 0.1667, 0.1597], ["Si", 0.8333, 0.5, 0.1597], ["Si", 0.0, 0.8333, 0.1597], ["Si", 0.0, 0.3333, 0.1597], ["C", 1.0, 0.5, 0.1728], ["C", 0.1667, 0.8333, 0.1728], ["C", 0.0, 0.0, 0.1728], ["C", 0.1667, 0.3333, 0.1728], ["C", 0.3333, 0.6667, 0.1728], ["C", 0.3333, 0.1667, 0.1728], ["C", 0.5, 0.5, 0.1728], ["C", 0.6667, 0.8333, 0.1728], ["C", 0.5, 1.0, 0.1728], ["C", 0.6667, 0.3333, 0.1728], ["C", 0.8333, 0.6667, 0.1728], ["C", 0.8333, 0.1667, 0.1728], ["Si", 1.0, 0.5, 0.2129], ["Si", 0.1667, 0.8333, 0.2129], ["Si", 0.0, 0.0, 0.2129], ["Si", 0.1667, 0.3333, 0.2129], ["Si", 0.3333, 0.6667, 0.2129], ["Si", 0.3333, 0.1667, 0.2129], ["Si", 0.5, 0.5, 0.2129], ["Si", 0.6667, 0.8333, 0.2129], ["Si", 0.5, 1.0, 0.2129], ["Si", 0.6667, 0.3333, 0.2129], ["Si", 0.8333, 0.6667, 0.2129], ["Si", 0.8333, 0.1667, 0.2129], ["C", 0.1667, 0.6667, 0.2262], ["C", 0.3333, 0.0, 0.2262], ["C", 0.1667, 0.1667, 0.2262], ["C", 0.3333, 0.5, 0.2262], ["C", 0.5, 0.8333, 0.2262], ["C", 0.5, 0.3333, 0.2262], ["C", 0.6667, 0.6667, 0.2262], ["C", 0.8333, 0.0, 0.2262], ["C", 0.6667, 0.1667, 0.2262], ["C", 0.8333, 0.5, 0.2262], ["C", 0.0, 0.8333, 0.2262], ["C", 0.0, 0.3333, 0.2262], ["H", 0.1667, 0.6667, 0.2488], ["H", 0.3333, 0.0, 0.2488], ["H", 0.1667, 0.1667, 0.2488], ["H", 0.3333, 0.5, 0.2488], ["H", 0.5, 0.8333, 0.2488], ["H", 0.5, 0.3333, 0.2488], ["H", 0.6667, 0.6667, 0.2488], ["H", 0.8333, 0.0, 0.2488], ["H", 0.6667, 0.1667, 0.2488], ["H", 0.8333, 0.5, 0.2488], ["H", 0.0, 0.8333, 0.2488], ["H", 0.0, 0.3333, 0.2488], ["O", 0.1523, 0.8344, 0.6119], ["O", 0.4775, 0.5124, 0.6131], ["O", 0.3427, 0.3304, 0.8719], ["O", 0.8187, 0.3375, 0.7364], ["O", 0.8388, 0.1448, 0.9657], ["O", 0.1001, 0.1515, 0.7784], ["Ca", 0.0048, 0.3753, 0.6515], ["O", 0.7184, 0.1275, 0.8918], ["O", 0.0339, 0.5129, 0.868], ["O", 0.9756, 0.997, 0.9636], ["Ca", 0.3278, 0.9591, 0.8241], ["O", 0.8228, 0.5722, 0.9194], ["Si", 0.0947, 0.0328, 0.802], ["O", 0.2777, 0.9246, 0.7347], ["O", 0.6294, 0.6383, 0.8253], ["Si", 0.6555, 0.1557, 0.6258], ["Ca", 0.3236, 0.9462, 0.6529], ["O", 0.5108, 0.0135, 0.6127], ["Ca", 0.0213, 0.2906, 0.8795], ["Si", 0.0217, 0.6543, 0.8627], ["Si", 0.734, 0.5208, 0.8893], ["O", 0.5827, 0.4632, 0.6723], ["O", 0.5973, 0.5479, 0.8907], ["O", 0.6045, 0.877, 0.6761], ["O", 0.4164, 0.364, 0.8177], ["O", 0.0045, 0.5009, 0.6148], ["O", 0.1928, 0.3709, 0.6147], ["O", 0.2307, 0.4029, 0.7535], ["O", 0.8596, 0.1537, 0.6807], ["Si", 0.5082, 0.529, 0.805], ["O", 0.1975, 0.1185, 0.8298], ["O", 0.975, 0.5012, 0.9653], ["O", 0.66, 0.3024, 0.6143], ["O", 0.8871, 0.036, 0.8712], ["O", 0.1972, 0.3545, 0.966], ["O", 0.4006, 0.8028, 0.84], ["Si", 0.3402, 0.492, 0.952], ["Ca", 0.0431, 0.7044, 0.7824], ["Si", 0.2839, 0.9042, 0.891], ["O", 0.0527, 0.6255, 0.7331], ["O", 0.163, 0.8386, 0.9667], ["O", 0.7878, 0.7216, 0.6823], ["Ca", 0.407, 0.6894, 0.6976], ["O", 0.4766, 0.9968, 0.9647], ["Si", 0.1643, 0.2311, 0.7484], ["O", 0.5619, 0.5359, 0.772], ["O", 0.2491, 0.7696, 0.6898], ["O", 0.9513, 0.4673, 0.6869], ["Si", 0.666, 0.18, 0.7412], ["Si", 0.6751, 0.5614, 0.6976], ["O", 0.3373, 0.6361, 0.9644], ["Ca", 0.8271, 0.0218, 0.7718], ["Si", 0.9551, 0.8451, 0.6851], ["Si", 0.8268, 0.4769, 0.9481], ["O", 0.9675, 0.9974, 0.6863], ["O", 0.3476, 0.0988, 0.6892], ["Ca", 0.8046, 0.8203, 0.8457], ["Ca", 0.0172, 0.8199, 0.9339], ["O", 0.4263, 0.6687, 0.7488], ["O", 0.1587, 0.3414, 0.8386], ["Si", 0.4474, 0.7742, 0.8701], ["Si", 0.4236, 0.4857, 0.8878], ["O", 0.391, 0.5988, 0.8706], ["Si", 0.0071, 0.834, 0.6236], ["Si", 0.356, 0.0972, 0.7234], ["Si", 0.4042, 0.0686, 0.9442], ["Si", 0.684, 0.2438, 0.9066], ["Si", 0.1612, 0.7826, 0.716], ["O", 0.1409, 0.2805, 0.6773], ["O", 0.845, 0.6459, 0.9662], ["O", 0.6682, 0.8412, 0.6131], ["O", 0.6439, 0.0705, 0.7145], ["O", 0.5167, 0.1896, 0.7376], ["O", 0.6795, 0.3689, 0.9669], ["O", 0.0398, 0.8407, 0.6568], ["O", 0.1074, 0.782, 0.8874], ["O", 0.2712, 0.1819, 0.735], ["O", 0.6807, 0.3531, 0.8827], ["Ca", 0.2066, 0.5701, 0.8303], ["O", 0.3707, 0.8145, 0.8957], ["O", 0.8529, 0.6304, 0.8662], ["O", 0.179, 0.6009, 0.7812], ["O", 0.3748, 0.5634, 0.7998], ["O", 0.6305, 0.1286, 0.6593], ["O", 0.7786, 0.9558, 0.9244], ["O", 0.5661, 0.5943, 0.717], ["O", 0.8078, 0.1679, 0.6144], ["O", 0.9248, 0.9423, 0.8084], ["O", 0.3477, 0.0206, 0.8672], ["O", 0.3513, 0.4767, 0.9187], ["Si", 0.5823, 0.6602, 0.7492], ["O", 0.0825, 0.7173, 0.8315], ["Si", 0.7545, 0.9946, 0.8917], ["Si", 0.2932, 0.5578, 0.7701], ["O", 0.3332, 0.1588, 0.618], ["O", 0.8544, 0.6928, 0.6138], ["O", 0.7789, 0.5347, 0.718], ["O", 0.6199, 0.8495, 0.8775], ["O", 0.2747, 0.9687, 0.9221], ["Si", 0.3362, 0.5235, 0.6254], ["Ca", 0.3554, 0.2885, 0.6616], ["Ca", 0.6324, 0.7003, 0.647], ["O", 0.0026, 0.9772, 0.6133], ["O", 0.1634, 0.9397, 0.7901], ["O", 0.334, 0.6616, 0.6116], ["O", 0.0363, 0.8252, 0.7109], ["O", 0.0183, 0.1739, 0.7285], ["O", 0.4845, 0.5004, 0.9662], ["Si", 0.9015, 0.4838, 0.717], ["O", 0.0252, 0.2, 0.9216], ["O", 0.3659, 0.5478, 0.6582], ["Si", 0.9141, 0.087, 0.9427], ["O", 0.6824, 0.1128, 0.7697], ["Si", 0.0052, 0.1591, 0.6936], ["Si", 0.2762, 0.29, 0.839], ["Si", 0.6828, 0.0467, 0.683], ["O", 0.8165, 0.343, 0.9273], ["O", 0.5316, 0.1717, 0.9228], ["O", 0.3507, 0.1564, 0.9648], ["O", 0.7213, 0.8116, 0.7526]]}, "definitions": "The barrier for holes is the channel's valence edge less the insulator's, and that for electrons is the insulator's conduction edge less the channel's. By our own rule, the glass's valence edge passes over one filled level for every 20 anions, which in oxides usually puts it 0.2 to 0.7 eV under the highest, and with nitrogen can put it further. Its conduction edge passes over up to as many empty levels that are spread over fewer than ten atoms.", "run_times": ["r²SCAN and HSE06 on the channel's crystal (8 atoms): 8 s on 16 vCPUs (Intel Xeon).", "melt, quench and vibrations of the glass with PET-MAD, 6 runs (116 atoms): 2,373 to 3,043 s each on 4 vCPUs (AMD EPYC).", "r²SCAN relaxation of the glass in the DFT code, 6 runs (116 atoms): 282 to 1,093 s each on 16 vCPUs (AMD EPYC, Intel Xeon).", "levels of the glass in the DFT code, once with HSE06 and twice with dielectric-dependent PBE0, 6 runs (116 atoms): 269 to 482 s each on 16 vCPUs (AMD EPYC, Intel Xeon).", "melt and quench of the insulator on the channel with PET-MAD, 10 runs (288 atoms): 1,210 to 2,579 s each on 16 vCPUs (AMD EPYC).", "r²SCAN relaxation of the stack in the DFT code, 10 runs (384 atoms): 180 to 363 s each on 16 vCPUs (AMD EPYC, Intel Xeon)."]}